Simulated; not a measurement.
{"formula": "NbVPd14", "space_group": "P4/mmm", "property": "electric field gradients and quadrupole couplings", "method": {"name": "r²SCAN", "program": "our DFT code", "known_error": "In our tests on 74 crystals, none a known magnet or with a U, 83 quadrupole couplings lay typically 10% from the measured ones, but small ones can be far off, and in four salts with nearly degenerate d orbitals Fe's Mössbauer splittings were mostly 1.6 to 3 times too large."}, "notes": ["The gradients are for atoms at rest. Vzz is the tensor's principal value of largest size. A coupling is the size of eQVzz/h, for the isotope's tabulated quadrupole moment Q (Stone, IAEA, INDC(NDS)-0833, 2021). A site's number counts its element's sites in the structure's order.", "The gradients are those of the magnetic state, whose order, uneven filling of the orbitals or slight distortion can give a site a gradient or an asymmetry that the structure's symmetry forbids. Where it makes a site's atoms differ, the largest is given. An NQR line leaves out the hyperfine field of that order, which would split it.", "The remaining notes are on the crystal's structure and ground state.", "r²SCAN can give a metal moments that are too large, or that the real one lacks, and can choose the wrong order."], "caution": "Some of these results are doubtful; see the notes after them.", "values": {"sites": {"Nb": {"Vzz_1e21_V_per_m2": -1.73, "asymmetry": 0.0, "Vzz_axis": "along c", "isotope": "93Nb", "quadrupole_coupling_size_MHz": 13.4, "highest_NQR_line_MHz": 2.24}, "V": {"Vzz_1e21_V_per_m2": 1.6, "asymmetry": 0.0, "isotope": "51V", "quadrupole_coupling_size_MHz": 2.01, "highest_NQR_line_MHz": 0.431}, "Pd1": {"Vzz_1e21_V_per_m2": -2.07, "asymmetry": 0.0, "isotope": "105Pd", "quadrupole_coupling_size_MHz": 33.1, "highest_NQR_line_MHz": 9.93}, "Pd2": {"Vzz_1e21_V_per_m2": -3.67, "asymmetry": 0.0, "isotope": "105Pd", "quadrupole_coupling_size_MHz": 58.6, "highest_NQR_line_MHz": 17.6}, "Pd3": {"Vzz_1e21_V_per_m2": -0.82, "asymmetry": 0.16, "isotope": "105Pd", "quadrupole_coupling_size_MHz": 13.1, "highest_NQR_line_MHz": 3.91}, "Pd4": {"Vzz_1e21_V_per_m2": -8.17, "asymmetry": 0.53, "isotope": "105Pd", "quadrupole_coupling_size_MHz": 130, "highest_NQR_line_MHz": 37.3}, "Pd5": {"Vzz_1e21_V_per_m2": -4.5, "asymmetry": 0.37, "isotope": "105Pd", "quadrupole_coupling_size_MHz": 71.8, "highest_NQR_line_MHz": 21.0}}}, "structure": {"cell": {"a": 5.534, "c": 7.798}, "sites": [["Nb", "1a", 0, 0, 0], ["V", "1c", 0.5, 0.5, 0], ["Pd", "1b", 0, 0, 0.5], ["Pd", "1d", 0.5, 0.5, 0.5], ["Pd", "2e", 0, 0.5, 0.5], ["Pd", "2f", 0, 0.5, 0], ["Pd", "8r", 0.251, 0.251, 0.2418]], "relaxed_in": "r²SCAN", "starting_structure": "a calculated one from the Alexandria database"}, "ground_state": {"method": "r²SCAN", "program": "our DFT code", "energy_above_hull_meV_per_atom": 31, "magnetic_order": "antiferromagnetic"}, "notes_on_the_results": {"notes": ["By Löwdin's projections, Nb's d orbitals hold 3.95 electrons, and dxy + dx²−y² − (dxz + dyz)/2 − dz² is −0.05, with z along the axis of Vzz. These counts move charge from anions to cations, so they compare only between sites with like neighbours, and to about 0.03 electron. A positive imbalance makes Vzz more positive, but uneven p orbitals, which aren't counted, often outweigh it.", "The gradient at Pd1, Pd2, Pd3, Pd4 and Pd5 is what is left of large parts that cancel. In our repeats of gradients over 0.3 × 10²¹ V/m² that passed our other checks, our DFT code's and VASP's sizes differed by over a quarter at 3 of 36 sites of Pd and 12 of 55 of Pt.", "At V, Pd1, Pd2, Pd3, Pd4 and Pd5, a coarser mesh of k-points may change the gradient by up to a quarter, or by 0.04 × 10²¹ V/m² where it is small."]}, "run_times": {"this_property": ["Our DFT code, r²SCAN single point with electric field gradients, 4 runs (32 atoms, spin-polarised): from 71 s (200 k-points) to 2.9 min (147 k-points) on 16 vCPUs, summing to 8.9 min.", "Our DFT code, r²SCAN single point, 2 runs (32 atoms, 432 k-points, spin-polarised): 4.4 to 9.2 min each on 16 vCPUs (Intel Xeon).", "Together these used 6.0 vCPU-hours."]}}